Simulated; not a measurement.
{"film": "amorphous In–Zn oxide (In:Zn = 1:3)", "defect": "an oxygen vacancy", "series": "Oxygen vacancies in amorphous In–Zn oxide (In:Zn = 1:3), from site to site", "method": "Plane-wave PAW DFT in our DFT code, at the one k-point (¼, ¼, ¼) and at the film's own fixed lattice. r²SCAN found the structures, with the middle of a smooth cutoff at 330 eV in the searches and then at 540 eV. HSE06, DD-PBE0 and HISS are single points at those structures, at 510 eV. DD-PBE0 has 1/ε∞ = 0.252 of exact exchange, by the film's calculated ε∞, and HISS is a double range-separated hybrid. An even number of electrons was relaxed without spin, and then tested for a lower magnetic state in r²SCAN, but in the hybrids only at saddles with a narrow gap. \"HSE06, relaxed\" is no single point, but has each structure converged again in HSE06. At each charge DFT relaxed starting structures about the site, and for a full shell that stayed there a learned potential proposed more. The lowest form at the site was taken, which needn't be the lowest in the cell. Where hops were searched, it then settled, step by step, into any lower minimum that it reaches with its electrons kept, either over less than 0.2 eV or, if that minimum is no hop away, by a way no higher than its lowest hop. Values are for the settled form unless they say otherwise. A vacancy lies at that O site of the perfect film which is left over when all O are matched to those by the least movement, so it can move while trapped electrons stay on some of the same metals. An ionised one often settles at another site, and its main level then includes that move. Annealing, which wasn't done, would let an ionised one find lower sites and the glass close up further about it, and so raise its levels. A formation energy has the Fermi level at the conduction edge, counts O from ½O₂ and H from ½H₂ at rest, and has Kumagai and Oba's correction for a charge's images. A level (q/q′) is the Fermi level at which those charges tie. Levels are counted from the same method's conduction edge in the perfect cell, with its atoms at rest, so a negative one is in the gap and a positive one in the band. That edge is at Γ, from a 2×2×2 mesh. Electrons that spread over more than a quarter of the atoms are the band's, and give no value. Atoms' shares and charges, lengths and harmonic wavenumbers are r²SCAN's. A free energy adds the ideal gas and three modes for each atom that comes or goes, and no other change in the film's vibrations or edges. To see whether the glass itself had relaxed, each full shell's form was undone, with any missing O put back in the best of up to 25 holes. A form one hop away wasn't, and may include such a gain. It's the end of one of the lowest few hops, and others may end lower. In, Ga and Zn count as bonded to O within 2.65, 2.35 and 2.5 Å, and to H within 2.45, 2.2 and 2.25. A bond to O is broken or made if it passes that by 0.15 Å on both sides. Coordinates are in Å from the O, the vacant site, the H or the middle of two H.", "film's_making": "The film is modelled by 7 cubic, periodic and stoichiometric cells of 153 atoms, with no surface and no hydrogen of their own. A learned potential cooled each from a melt, at 30 K/ps from 1,900 to 700 K, at no pressure. Most compositions were cooled more slowly, but those like this one then tend to crystallise. 3 more of this film's cells were dropped for beginning to crystallise. r²SCAN relaxed the cells to zero pressure, though a cube keeps a shear stress of about 1 GPa, and aged them: it put a vacancy (neutral, and +2) or a proton at each O, or a hydride beside each metal atom, relaxed, undid that and relaxed again, and kept any form that was over 0.04 eV lower with no O–O or metal–metal bond. A wider search can still find lower ones. A sputtered or ALD film isn't made so, and its structure may differ.", "known_errors": "At 34 sites r²SCAN's search was repeated with twice the effort and another seed. Of their 60 forms, 49 kept their energy within 0.05 eV. Seven came out lower, by up to 0.4 eV (about 30% of r²SCAN's gap), and four higher, by up to 0.75. Forms in five compositions were relaxed again in cells eight times as large, in r²SCAN at the lower cutoff and with no new search. Some bare vacancies then gave their electrons to the band, and fell by 0.4 to 1.5 eV (30% of r²SCAN's gap or more), so the small cell can hold forms that a film wouldn't. They were all three neutral ones whose filled level lay within 0.3 eV of the conduction edge, three of 13 from there to 0.7, and seven of nine at +1 within 0.6, but none of 13 deeper forms. With electrons kept at the defect, 39 levels moved by 0.05 eV (root mean square; 4% of that gap), and 81 formation energies by 0.06, but 20 others, in which more than five atoms move over 0.5 Å, by 0.18 (15%). At the same structures, 16 r²SCAN levels differed in VASP by 0.04 eV, and 40 formation energies by 0.07 (root mean squares; 3 and 5% of the gap). From each method's conduction edge, 29 levels lay on average 0.57 eV higher in r²SCAN than in the RPA with G₀W₀'s edge, and 0.40 higher in HSE06 (19 and 14% of G₀W₀'s gap). DD-PBE0's and HISS's differed from the RPA's by 2 and 5% of it (root mean squares), though their gaps are 17% wider. Where the ionised vacancy barely stays at its site, how far it settles depends on the search. ", "lab_check": "We found no measured thermodynamic level or formation energy of this defect in an amorphous film, so those and their trends with composition are unchecked. In crystalline ZnO, each method makes the vacancy deep, with no stable +1 charge, as is observed. Its filled level's depth there was 32% (1.0 eV) less than its absorption peak's energy in HSE06, which misses our bar of 0.8 eV, and 9 to 11% less in DD-PBE0 and HISS. With no bar set, 53 neutral vacancies' filled levels in amorphous InGaZnO₄ were compared with the mean optical depths of states in two sorts of transistor, which were put down to vacancies only by comparison with DFT. On average HSE06's were 17 and 31% too shallow, DD-PBE0's 36 and 13% too deep, and HISS's within 15%. HSE06's gap of amorphous InGaZnO₄ is 21% under measured ones, and DD-PBE0's and HISS's are 8 to 9% over.", "cell": {"atoms": "In18 Zn54 O81", "side_Å": 12.46, "film's_density_g/cm³": 6.03}, "site": "cell 6, site 133 (In2Zn), an O that was chosen at random, apart from its cell's others", "that_O_in_the_perfect_film": {"its_metals_(and_how_many_O_each_has)": "Zn at 1.97 Å (4 O), In at 2.11 Å (5 O), In at 2.13 Å (5 O)", "Bader_charge_e": -1.26, "electron's_potential_energy_over_the_mean_at_O_eV": 0.35, "atoms_within_3.5_Å_xyz": "O 0.00 0.00 0.00; Zn -0.12 0.15 -1.96; In -0.12 1.85 1.02; In -2.04 -0.53 0.30; Zn 2.49 0.22 0.58; O -2.17 1.19 1.48; O 1.91 2.14 0.44; O -2.15 -0.09 -1.96; O 0.39 2.02 -2.24; O 0.38 -1.07 3.01; O -1.69 -2.38 1.42; O 2.86 -1.70 0.54; O 0.87 -1.10 -3.10; O 3.08 0.48 -1.47; Zn 1.63 -2.18 2.17; Zn 2.16 2.22 -1.59"}, "cell's_gap_eV": {"r²SCAN": 0.94, "HSE06": 2.08, "DD-PBE0": 2.78, "HISS": 2.96, "HSE06, relaxed": 2.11}, "calculated_static_permittivity_in_the_correction": 13.3, "charges": [{"charge": "+2", "starting_structures": "27", "film's_change": {"furthest_move": "Zn by 0.80 Å", "move_over_0.5_Å": "3 Zn, 6 O and 1 In", "bonds_broken": "3 Zn–O", "bonds_made": "3 In–O and 2 Zn–O"}, "atoms_within_3.5_Å_xyz": "O -1.64 1.17 1.23; O 0.21 1.90 -1.50; In 0.13 2.31 0.74; In -2.43 -0.30 0.08; Zn -0.25 0.36 -2.62; O -2.11 -0.10 -2.06; Zn 2.87 0.21 0.72; O 2.20 1.96 0.51; O -1.71 -2.13 1.24; O 0.42 -0.96 2.93; O 2.87 -1.69 0.56; Zn 2.15 2.12 -1.55; O 0.90 -1.14 -3.09; Zn 1.66 -2.15 2.19", "formation_energy_eV": {"r²SCAN": 2.33, "HSE06": 2.57, "DD-PBE0": 3.21, "HISS": 3.51, "HSE06, relaxed": 2.62}, "of_which_the_images'_correction_in_r²SCAN_eV": 0.32, "a_lower_form_one_hop_away": {"hop": "the vacancy moves", "barrier_in_r²SCAN_eV": 0.53, "formation_energy_eV": {"r²SCAN": 2.25, "HSE06": 2.49, "DD-PBE0": 3.13, "HISS": 3.58, "HSE06, relaxed": 2.52}}}, {"charge": "+1", "starting_structures": "5, of which 5 gave electrons to the conduction band", "no_form": "r²SCAN found none here, and the hybrids weren't tried."}, {"charge": "0", "starting_structures": "34, of which 9 gave electrons to the conduction band", "trapped_electrons": {"of_the_highest_filled_level": "In with 4 O has 16% (and gains 0.53 e), In with 4 O has 12% (and gains 0.39 e)", "closest_of_those_metals": "In–In at 2.93 Å, against 3.14 in the perfect film"}, "film's_change": {"furthest_move": "Zn by 0.67 Å", "move_over_0.5_Å": "1 Zn and 1 O", "bonds_made": "1 Zn–O"}, "atoms_within_3.5_Å_xyz": "In -0.20 1.69 1.00; In -2.02 -0.48 0.25; Zn -0.35 0.20 -2.61; O 1.86 2.02 0.45; Zn 2.75 0.26 0.65; O 0.34 -0.92 2.77; O -2.28 1.17 1.59; O 0.36 1.98 -2.25; O -2.20 -0.06 -2.12; O -1.66 -2.39 1.41; O 2.88 -1.68 0.55; Zn 2.13 2.15 -1.58; Zn 1.62 -2.14 2.14; O 0.91 -1.19 -3.10; O 3.14 0.48 -1.46", "trapped_electrons'_Kohn–Sham_level_eV": {"r²SCAN": 0.06, "HSE06": -0.32, "DD-PBE0": -0.94, "HISS": -0.59, "HSE06, relaxed": -0.62}, "formation_energy_eV": {"r²SCAN": 3.4, "HSE06": 3.3, "DD-PBE0": 3.33, "HISS": 3.8, "HSE06, relaxed": 3.27}}], "level_(+2/0)_from_the_conduction_edge_eV": {"r²SCAN": 0.54, "HSE06": 0.36, "DD-PBE0": 0.06, "HISS": 0.14, "HSE06, relaxed": 0.32}, "that_level_with_the_lower_forms_one_hop_away_eV": {"r²SCAN": 0.58, "HSE06": 0.4, "DD-PBE0": 0.1, "HISS": 0.11, "HSE06, relaxed": 0.37}, "stable_charge_at_the_conduction_edge,_before_any_hop": {"r²SCAN": "+2", "HSE06": "+2", "DD-PBE0": "+2", "HISS": "+2", "HSE06, relaxed": "+2"}, "those_methods_agree_on_it": true, "notes": ["At charge 0, in r²SCAN, the highest filled level lies over the conduction edge or within 0.3 eV of it, so in a larger cell the band may take its electrons.", "At charge 0, r²SCAN's search found a way under 0.2 eV high on which it gives electrons to the conduction band."], "note_on_the_runs": "A run of rough relaxations has up to four, with the time of all and the steps of the longest.", "run_times": ["rough r²SCAN relaxations of a search, in our DFT code, 28 runs (152 to 153 atoms): 47 to 686 s each on 8 vCPUs (AMD EPYC, Intel Xeon).", "relaxations with a learned potential, and not DFT, 2 runs (152 atoms): 4 to 6 s each on one shared H100.", "r²SCAN relaxation and single point, in our DFT code, 3 runs (152 to 153 atoms): 204 to 285 s each on 8 vCPUs (AMD EPYC, Intel Xeon).", "single points in HSE06, DD-PBE0, HISS, with the search for lower states, in our DFT code, 3 runs (152 to 153 atoms): 34 to 36 s each on one H200.", "HSE06 relaxation and single point, in our DFT code, 3 runs (152 to 153 atoms): 17 to 22 s each on one H200.", "rough r²SCAN relaxations of a search, in our DFT code, 2 runs (152 atoms): 175 to 242 s each on 4 vCPUs (AMD EPYC, Intel Xeon).", "the molecule O₂ in each method, in our DFT code (2 atoms): 72 s on one H200.", "r²SCAN force constants by finite differences, in our DFT code (153 atoms): 236 s on 8 vCPUs (AMD EPYC).", "single points in r²SCAN, HSE06, DD-PBE0, HISS, with the search for lower states, in our DFT code (153 atoms): 91 s on one H200.", "single points in HSE06, with the search for lower states, in our DFT code (153 atoms): 29 s on one H200."]}